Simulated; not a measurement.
{"formula": "La2YIn9", "space_group": "P4/mmm", "property": "Bader charges", "method": {"name": "r²SCAN, with Bader's analysis of the density", "program": "our DFT code", "known_error": "In our tests on over 100 crystals, our DFT code's and VASP's mean charges of an element differed by 0.01 e in the median, and by about 0.3 e at most, in perchlorates, where our DFT code's match a calculation with all the electrons."}, "notes": ["Sites are numbered by element in the order of the structure's list, and are given only where an element's atoms differ by 0.05 e or more.", "A Bader charge is not an oxidation state: in a salt it's usually smaller, and in an alloy it also counts how the atoms share the space.", "Our own script averages the atoms' charges, and gives any maximum of the density on a bond between two like atoms of a non-metal or metalloid to those atoms.", "Electrons between the atoms, as in an electride, count as an atom's unless the density has a maximum there."], "values": {"mean_charges_e": {"La": 1.22, "Y": 1.46, "In": -0.43}, "charges_of_unlike_sites_e": {"In1": -0.47, "In2": -0.39, "In3": -0.4, "In4": -0.46}, "mean_basin_volumes_Å3": {"La": 23.6, "Y": 17.6, "In": 27.8}}, "structure": {"cell": {"a": 4.721, "c": 14.135}, "sites": [["La", "2g", 0, 0, 0.3287], ["Y", "1a", 0, 0, 0], ["In", "1c", 0.5, 0.5, 0], ["In", "2e", 0, 0.5, 0.5], ["In", "2h", 0.5, 0.5, 0.3321], ["In", "4i", 0, 0.5, 0.1599]], "relaxed_in": "r²SCAN", "starting_structure": "a calculated one from the Alexandria database"}, "ground_state": {"method": "r²SCAN", "program": "our DFT code", "energy_above_hull_meV_per_atom": 5, "magnetic_order": "none"}, "run_times": {"this_property": ["Our DFT code, r²SCAN single point with Bader charges (12 atoms, 288 k-points): 33 s on 4 vCPUs (AMD EPYC)."]}}